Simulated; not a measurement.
{"formula": "SrLa2Cu2O6", "space_group": "I4/mmm", "property": "electronic permittivity and Born charges", "method": {"name": "HSE06 perturbation theory, with the ions held, on the structure from r²SCAN, in its magnetic order and averaged over that order's domains", "program": "dft", "known_error": "In our tests of HSE06 on 15 magnetic insulators, beside four in which it gave no value or didn't finish, the electronic permittivity was typically 6% from the measured one, and no crystal's mean error was much over 10%, except in two compounds of Eu, whose values were 20 and 51% too high."}, "notes": ["The indices and the reflectance, at normal incidence, hold well below the gap and above the vibrations, and the polarisability is by Clausius and Mossotti's relation. A single permittivity is a mean over directions, and the single index and the reflectance follow from the mean electronic permittivity. The principal indices are listed lowest first, and the birefringence is their spread.", "Tensors have x along a and y in the plane of a and b, and a Born tensor is that of the atom at its site's listed position, with a row for each direction of the field. An element's sites are numbered in the structure's order.", "The structure's stability wasn't tested in HSE06.", "The remaining notes are on the crystal's structure and ground state.", "r²SCAN can choose the wrong magnetic order, or give one to a crystal that really has none."], "caution": "Some of these results are doubtful; see the notes after them.", "structure": {"cell": {"a": 3.845, "c": 19.876}, "sites": [["Sr", "2a", 0, 0, 0], ["La", "4e", 0, 0, 0.177], ["Cu", "4e", 0, 0, 0.4111], ["O", "4e", 0, 0, 0.2939], ["O", "8g", 0, 0.5, 0.0884]], "relaxed_in": "r²SCAN", "starting_structure": "a calculated one from the Materials Project"}, "values": {"electronic_permittivity": 4.8, "refractive_index": 2.19, "principal_refractive_indices": [2.102, 2.234, 2.234], "birefringence": 0.132, "reflectance_below_the_gap": 0.139, "electronic_polarisability_Å3_per_formula_unit": 19.6, "electronic_permittivity_tensor": [[4.99, 0, 0], [0, 4.99, 0], [0, 0, 4.42]], "born_charges_e": [{"site": "Sr", "mean": 2.7, "tensor": [[2.29, 0, 0], [0, 2.29, 0], [0, 0, 3.52]]}, {"site": "La", "mean": 3.94, "tensor": [[3.75, 0, 0], [0, 3.75, 0], [0, 0, 4.34]]}, {"site": "Cu", "mean": 1.9, "tensor": [[2.36, 0, 0], [0, 2.36, 0], [0, 0, 0.97]]}, {"site": "O1", "mean": -2.6, "tensor": [[-2.36, 0, 0], [0, -2.36, 0], [0, 0, -3.06]]}, {"site": "O2", "mean": -2.3, "tensor": [[-2.83, 0, 0], [0, -2.06, 0], [0, 0, -2.0]]}]}, "ground_state": {"method": "r²SCAN", "program": "dft", "energy_above_hull_meV_per_atom": 8, "magnetic_order": "antiferromagnetic"}, "notes_on_the_results": {"notes": ["Where the gap without exact exchange is narrow or closed, as it is here, HSE06's electronic permittivity can be far off.", "The remaining notes are on the crystal's structure and ground state.", "Without a U, the gap in r²SCAN of a compound with moments on an open d shell can be several times too narrow."]}, "run_times": {"this_property": ["HSE06 single point (22 atoms, 32 k-points, spin-polarised): 52 s on 16 vCPUs (AMD EPYC).", "HSE06 DFPT permittivity and Born charges with their ground state (22 atoms, 32 k-points, further k-points of its own for the field's response, spin-polarised): 6.8 min on 32 vCPUs (AMD EPYC).", "Together these used 3.8 vCPU-hours."]}}